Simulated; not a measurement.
{"formula": "C11H16N2O2S", "space_group": "P-1", "property": "Bader charges", "method": {"name": "r²SCAN+rVV10, with Bader's analysis of the density", "program": "our DFT code", "known_error": "In our tests on over 100 crystals, our DFT code's and VASP's mean charges of an element differed by 0.01 e in the median, and by about 0.3 e at most, in perchlorates, where our DFT code's match a calculation with all the electrons."}, "notes": ["Sites are numbered by element in the order of the structure's list, and are given only where an element's atoms differ by 0.05 e or more.", "A Bader charge is not an oxidation state: in a salt it's usually smaller, and in an alloy it also counts how the atoms share the space.", "Our own script averages the atoms' charges, and gives any maximum of the density on a bond between two like atoms of a non-metal or metalloid to those atoms.", "The remaining notes are on the crystal's structure and ground state.", "In a crystal of molecules, the gap in r²SCAN+rVV10 was typically 35 to 45% narrower than by G₀W₀ in our tests."], "structure": {"cell": {"a": 7.747, "b": 8.722, "c": 9.046, "alpha": 104.7, "beta": 95.45, "gamma": 111.09}, "sites": [["C", "2i", 0.0069, 0.2134, 0.1437], ["C", "2i", 0.0365, 0.9519, 0.6787], ["C", "2i", 0.0536, 0.1003, 0.2062], ["C", "2i", 0.1263, 0.7251, 0.8052], ["C", "2i", 0.1274, 0.4344, 0.7832], ["C", "2i", 0.1686, 0.8902, 0.6248], ["C", "2i", 0.2152, 0.7735, 0.6851], ["C", "2i", 0.2627, 0.4179, 0.6754], ["C", "2i", 0.2702, 0.5184, 0.5598], ["C", "2i", 0.4458, 0.2093, 1.0018], ["C", "2i", 0.4695, 0.8004, 0.5439], ["H", "2i", -0.0172, 0.386, 0.7165], ["H", "2i", 0.0025, 0.0415, 0.63], ["H", "2i", 0.0723, 0.256, 0.0529], ["H", "2i", 0.1245, 0.3588, 0.8627], ["H", "2i", 0.1558, 0.051, 0.1649], ["H", "2i", 0.129, 0.4713, 0.4864], ["H", "2i", 0.2352, 0.9311, 0.5335], ["H", "2i", 0.2136, 0.2812, 0.6084], ["H", "2i", 0.3609, 0.4926, 0.4803], ["H", "2i", 0.3454, 0.1386, 0.8905], ["H", "2i", 0.4043, 0.4556, 0.7429], ["H", "2i", 0.3995, 0.7772, 0.4238], ["H", "2i", 0.4121, 0.3139, 0.0683], ["H", "2i", 0.4139, 0.2413, 0.4624], ["H", "2i", 0.4487, 0.1218, 0.0684], ["H", "2i", 0.4714, 0.0618, 0.3929], ["O", "2i", 0.2938, 0.8428, 0.1366], ["O", "2i", 0.3239, 0.5625, 0.1043], ["N", "2i", 0.1707, 0.6127, 0.8784], ["N", "2i", 0.3455, 0.7074, 0.6312], ["S", "2i", 0.3292, 0.7009, 0.0427]], "relaxed_in": "r²SCAN+rVV10", "starting_structure": "a measured one from the Crystallography Open Database"}, "values": {"mean_charges_e": {"C": 0.13, "H": 0.05, "O": -1.4, "N": -1.29, "S": 3.14}, "charges_of_unlike_sites_e": {"C1": -0.01, "C2": -0.06, "C3": -0.04, "C4": 0.35, "C5": 0.35, "C6": -0.06, "C7": 0.41, "C8": 0.01, "C9": 0.34, "C10": -0.21, "C11": 0.33, "H1": 0.04, "H2": 0.04, "H3": 0.08, "H4": 0.06, "H5": 0.09, "H6": 0.01, "H7": 0.05, "H8": 0.01, "H9": 0.02, "H10": 0.09, "H11": 0.03, "H12": 0.02, "H13": 0.1, "H14": 0.02, "H15": 0.1, "H16": 0.05, "N1": -1.41, "N2": -1.17}, "mean_basin_volumes_Å3": {"C": 9.5, "H": 6.2, "O": 18.5, "N": 11.1, "S": 5.7}}, "ground_state": {"method": "r²SCAN+rVV10", "program": "our DFT code", "energy_above_hull_meV_per_atom": 195, "magnetic_order": "none"}, "notes_on_the_results": {"notes": ["The remaining notes are on the crystal's structure and ground state.", "Its volume ends 5% smaller than in the measured structure from which it began. The calculation leaves out thermal and zero-point expansion."]}, "run_times": {"this_property": ["Our DFT code, r²SCAN+rVV10 single point with Bader charges (64 atoms, 80 k-points): 34 s on 16 vCPUs (AMD EPYC)."]}}